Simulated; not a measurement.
{"material": "A free film of anatase (I4₁/amd) TiO2 with (101) faces, 6 layers of cations thick, in a 2×1 cell, at its crystal's own lattice, bare, doped with 1 × (2 Y for Ti and 1 O vacancy) in the cell", "series": ["A free film of TiO2, 6 layers of cations thick, with 4 in each, at its crystal's own lattice, doped with 1 × (2 Y for Ti and 1 O vacancy) in the cell. What changes is the phase and its face.", "A free film of anatase (I4₁/amd) TiO2 with (101) faces, 6 layers of cations thick, in a 2×1 cell, at its crystal's own lattice, bare, doped with 1 × (a dopant's neutral group) in the cell. What changes is the dopant."], "method": "Plane-wave PAW DFT in VASP 6.6.1, with static nuclei and a 600 eV cutoff, on a neutral periodic film of Ti22Y2O47 with 14 Å of vacuum and a dipole correction. It was cut from the crystal's r²SCAN+rVV10 structure (indexed on a cell of 3.775, 3.775 and 9.530 Å at 90.0°, 90.0° and 90.0°), with a face of 7.549 × 5.462 Å at 69.8°. Energies are on a 1×3 k-mesh that is shifted off Γ. Levels are on a 2×2 one with Γ, which can miss a band's edge, and so are HSE06's energies, as differences from r²SCAN+rVV10's. One-shot HSE06 is HSE06's energy and levels on r²SCAN+rVV10's orbitals, without self-consistency. There is no vibrational energy, substrate or electrode. The cell has 24 cation sites, 4 in each layer, so the dopants aren't dilute. At each depth the learned potential PET-MAD, with an electrostatic term of ours, searched their sites and surroundings, from the undoped film's r²SCAN+rVV10 structure. The dopants stay in the named layers of cations, or for an anion beside them, and anything that only balances their charge may lie about a layer further. The middle is only 2 layers under a face's, so it isn't the bulk. It is both central layers, which dopants may share, so the sign of the vacuum's step there can depend on which the search took. r²SCAN+rVV10 relaxed the lowest few, with every atom free and steps from PET-MAD, and the other functionals' values are single points on the lowest that keeps the phase, or failing that the lowest. For the solution energy the undoped film takes up 2 cations of bixbyite Y2O3 and gives off 2 cations of rutile TiO2. By our own mark, a doped film keeps its phase if the bonds of the half of its cations that lie furthest from the dopants are, as vectors, within 0.16 Å of the undoped film's on average.", "known_errors": ["r²SCAN+rVV10's segregation energies, against 4 estimated from annealed surfaces (Y in ZrO2 and Al2O3, Ca in MgO and Mg in Al2O3): 143% off on average (our mark is 50%), and 3 are too large in size; 4 of 4 have the right sign. This missed our marks. Their trends across dopants, and the solution energies, are unchecked.", "The crystals' ionisation energies in HSE06, one-shot or self-consistent, against 9 from photoemission on oxides and GaN: 7% off on average (our mark is 10%), and 3 are too large in size; the changes between them are 71% off (mark 50%), and 24 of 27 go the right way. This missed our marks.", "A search with twice the effort, from another seed, found a lower form, by over 0.05 eV a cell, in 3 of 35 of the dopants' depths that keep their phase. The largest gain was 1.05 eV a cell, or 70% of their mean solution energy.", "In PBEsol, Quantum ESPRESSO's energies for each area differ from VASP's by 1.1% on average, in 82 of our bare films.", "On average over the 83 of our bare TiO2 films that had both, one-shot HSE06 differs from self-consistent HSE06 by 1.2% in the energy for each area, -0.04 eV (-0.4%) in the ionisation energy and +0.40 eV (+10.1%) in the gap.", "All these functionals put the anatase, brookite and α-PbO₂-type crystals under rutile, but calorimetry has the first two 27 and 7 meV per cation over it (Ranade et al., 2002), so comparisons of TiO2's phases are biased against rutile.", "A dopant's own empty level may be further off. One-shot gaps are wider than self-consistent ones by 10% in TiO2, 32% in CeO2, and within 5% of them in our other compounds that had both.", "A doped film often has several nearly tied forms, and which is lowest can change the vacuum's step by 1 eV, or as much as its whole size."], "thickness_at_the_crystal's_density_nm": 2.11, "segregation_energy_eV_per_Y": {"about": "The film's energy with the dopants there, over that with them in its middle.", "in the top layer": {"r²SCAN+rVV10": -0.401, "r²SCAN": -0.35, "PBEsol": -0.282, "LDA": -0.405, "one-shot HSE06": -0.362, "methods_agree_on_the_sign": "yes"}, "in the second layer": {"r²SCAN+rVV10": -0.21, "r²SCAN": -0.201, "PBEsol": -0.172, "LDA": -0.175, "one-shot HSE06": -0.204, "methods_agree_on_the_sign": "yes"}}, "about_the_edges": "Against the vacuum beside each face. The film's own edges are its last filled and first empty levels, wherever in the film they lie.", "the_undoped_film's_own_edges_eV": {"r²SCAN+rVV10": {"top": {"ionisation_energy": 7.69, "electron_affinity": 5.09}, "bottom": {"ionisation_energy": 7.7, "electron_affinity": 5.1}, "gap": 2.6}, "one-shot HSE06": {"top": {"ionisation_energy": 8.38, "electron_affinity": 4.27}, "bottom": {"ionisation_energy": 8.39, "electron_affinity": 4.28}, "gap": 4.11}}, "about_the_sites": "Coordinations are Hoppe's effective ones, with their weighted bond lengths, and charges are Bader's. A vacancy's place is the undoped film's O site that is left over when the others are paired with the doped film's anions. Those often move so that two or more sites share the vacancy, and another of them, a few Å away, could then as well have been given.", "with_the_dopants": {"in the top layer": {"search": "PET-MAD relaxed 802 starts, of which 0 left the phase, and r²SCAN+rVV10 relaxed 3. Of PET-MAD's starts, 6 came from the forms that like dopants or hosts take. The others ended +0.09 and +0.17 eV from this one.", "r²SCAN+rVV10_change_in_the_bonds_far_from_them_A": 0.02, "that_change_in_each_layer_from_the_top_A": [0.86, 0.16, 0.06, 0.03, 0.01, 0.01], "solution_energy_eV_per_Y": {"r²SCAN+rVV10": 0.642, "r²SCAN": 0.677, "PBEsol": 0.733, "LDA": 0.747, "one-shot HSE06": 0.751, "methods_agree_on_the_sign": "yes"}, "change_from_the_undoped_film_in_the_top's_vacuum_over_the_bottom's_eV": {"r²SCAN+rVV10": -1.25, "r²SCAN": -1.26, "PBEsol": -1.22, "LDA": -1.21}, "the_film's_own_edges_eV": {"r²SCAN+rVV10": {"top": {"ionisation_energy": 6.43, "electron_affinity": 3.79}, "bottom": {"ionisation_energy": 7.69, "electron_affinity": 5.05}, "gap": 2.64}, "one-shot HSE06": {"top": {"ionisation_energy": 7.12, "electron_affinity": 2.97}, "bottom": {"ionisation_energy": 8.39, "electron_affinity": 4.24}, "gap": 4.15}}, "r²SCAN+rVV10_sites": [{"what": "Y", "depth_under_the_top_layer_A": 0.33, "coordination": 5.5, "bond_A": 2.253, "bader_charge_e": 2.24}, {"what": "Y", "depth_under_the_top_layer_A": -0.49, "distances_to_those_before_A": [3.76], "coordination": 4.2, "bond_A": 2.204, "bader_charge_e": 2.24}, {"what": "O vacancy", "depth_under_the_top_layer_A": -1.03, "distances_to_those_before_A": [4.23, 0.64]}]}, "in the second layer": {"search": "PET-MAD relaxed 802 starts, of which 0 left the phase, and r²SCAN+rVV10 relaxed 2. Of PET-MAD's starts, 6 came from the forms that like dopants or hosts take. The others ended +0.04 eV from this one.", "r²SCAN+rVV10_change_in_the_bonds_far_from_them_A": 0.04, "that_change_in_each_layer_from_the_top_A": [0.42, 0.78, 0.27, 0.07, 0.03, 0.01], "solution_energy_eV_per_Y": {"r²SCAN+rVV10": 0.832, "r²SCAN": 0.827, "PBEsol": 0.843, "LDA": 0.978, "one-shot HSE06": 0.909, "methods_agree_on_the_sign": "yes"}, "change_from_the_undoped_film_in_the_top's_vacuum_over_the_bottom's_eV": {"r²SCAN+rVV10": -0.45, "r²SCAN": -0.46, "PBEsol": -0.43, "LDA": -0.43}, "the_film's_own_edges_eV": {"r²SCAN+rVV10": {"top": {"ionisation_energy": 7.24, "electron_affinity": 4.49}, "bottom": {"ionisation_energy": 7.7, "electron_affinity": 4.95}, "gap": 2.75}, "one-shot HSE06": {"top": {"ionisation_energy": 7.93, "electron_affinity": 3.66}, "bottom": {"ionisation_energy": 8.39, "electron_affinity": 4.13}, "gap": 4.27}}, "r²SCAN+rVV10_sites": [{"what": "Y", "depth_under_the_top_layer_A": 4.28, "coordination": 6.2, "bond_A": 2.288, "bader_charge_e": 2.27}, {"what": "Y", "depth_under_the_top_layer_A": 3.24, "distances_to_those_before_A": [3.49], "coordination": 4.9, "bond_A": 2.223, "bader_charge_e": 2.26}, {"what": "O vacancy", "depth_under_the_top_layer_A": 2.66, "distances_to_those_before_A": [4.12, 0.74]}]}, "in the middle": {"search": "PET-MAD relaxed 907 starts, of which 6 left the phase, and r²SCAN+rVV10 relaxed 3. Of PET-MAD's starts, 6 came from the forms that like dopants or hosts take. The others ended +0.14 and +0.42 eV from this one.", "r²SCAN+rVV10_change_in_the_bonds_far_from_them_A": 0.06, "that_change_in_each_layer_from_the_top_A": [0.07, 0.31, 0.76, 0.27, 0.07, 0.03], "solution_energy_eV_per_Y": {"r²SCAN+rVV10": 1.042, "r²SCAN": 1.028, "PBEsol": 1.015, "LDA": 1.152, "one-shot HSE06": 1.113, "methods_agree_on_the_sign": "yes"}, "change_from_the_undoped_film_in_the_top's_vacuum_over_the_bottom's_eV": {"r²SCAN+rVV10": -0.18, "r²SCAN": -0.18, "PBEsol": -0.16, "LDA": -0.16}, "the_film's_own_edges_eV": {"r²SCAN+rVV10": {"top": {"ionisation_energy": 7.51, "electron_affinity": 4.69}, "bottom": {"ionisation_energy": 7.69, "electron_affinity": 4.87}, "gap": 2.82}, "one-shot HSE06": {"top": {"ionisation_energy": 8.21, "electron_affinity": 3.84}, "bottom": {"ionisation_energy": 8.39, "electron_affinity": 4.02}, "gap": 4.37}}, "r²SCAN+rVV10_sites": [{"what": "Y", "depth_under_the_top_layer_A": 6.78, "coordination": 4.9, "bond_A": 2.215, "bader_charge_e": 2.25}, {"what": "Y", "depth_under_the_top_layer_A": 7.81, "distances_to_those_before_A": [3.47], "coordination": 6.2, "bond_A": 2.28, "bader_charge_e": 2.28}, {"what": "O vacancy", "depth_under_the_top_layer_A": 6.1, "distances_to_those_before_A": [0.94, 4.16]}]}}, "r²SCAN+rVV10_structure_with_the_dopants_in_the_top_layer": {"cell_A": [[7.549, 0.0, 0.0], [1.887, 5.125, 0.0], [0.0, 0.0, 34.2]], "fractional_positions": {"O": "0.6752 0.3501 0.7958; 0.0255 0.0143 0.7775; 0.5227 0.9739 0.7759; 0.9158 0.6489 0.7533; 0.3110 0.5602 0.7508; 0.7357 0.1610 0.7211; 0.1988 0.0623 0.7137; 0.1030 0.6002 0.6825; 0.5886 0.5931 0.6813; 0.4554 0.1547 0.6620; 0.9505 0.1635 0.6564; 0.7737 0.8748 0.6400; 0.2719 0.8888 0.6362; 0.1359 0.4384 0.6144; 0.6298 0.4346 0.6144; 0.5352 0.8558 0.5794; 0.0237 0.8555 0.5789; 0.8876 0.4211 0.5545; 0.3869 0.4236 0.5540; 0.2093 0.1345 0.5373; 0.7082 0.1391 0.5362; 0.5666 0.7048 0.5111; 0.0669 0.7037 0.5109; 0.4597 0.1284 0.4771; 0.9622 0.1285 0.4770; 0.8185 0.6980 0.4511; 0.3187 0.6976 0.4510; 0.6409 0.4088 0.4346; 0.1406 0.4098 0.4342; 0.4981 0.9815 0.4083; 0.9976 0.9818 0.4082; 0.3917 0.4081 0.3749; 0.8910 0.4083 0.3749; 0.2482 0.9813 0.3484; 0.7482 0.9813 0.3484; 0.0710 0.6901 0.3323; 0.5710 0.6902 0.3322; 0.4262 0.2695 0.3053; 0.9263 0.2695 0.3053; 0.3166 0.7078 0.2735; 0.8169 0.7078 0.2734; 0.6754 0.2734 0.2452; 0.1753 0.2734 0.2452; 0.4962 0.9901 0.2232; 0.9962 0.9901 0.2232; 0.3493 0.5780 0.2042; 0.8491 0.5781 0.2042", "Ti": "0.7545 0.0523 0.7724; 0.0981 0.7867 0.7319; 0.6847 0.2402 0.6633; 0.1861 0.2325 0.6623; 0.5428 0.7990 0.6353; 0.0406 0.8017 0.6339; 0.6190 0.4961 0.5585; 0.1194 0.4943 0.5581; 0.4782 0.0614 0.5329; 0.9766 0.0628 0.5324; 0.5504 0.7699 0.4550; 0.0509 0.7692 0.4547; 0.4099 0.3330 0.4310; 0.9094 0.3339 0.4308; 0.4803 0.0530 0.3512; 0.9803 0.0529 0.3512; 0.3410 0.6106 0.3298; 0.8408 0.6109 0.3297; 0.4066 0.3480 0.2457; 0.9067 0.3480 0.2456; 0.2712 0.8901 0.2294; 0.7712 0.8902 0.2294", "Y": "0.2222 0.2279 0.7690; 0.6145 0.6022 0.7450"}}, "run_times": ["a crystal's r²SCAN+rVV10 relaxation in VASP, with steps from PET-MAD, 2 runs (6 atoms): 218 to 370 s each on 8 vCPUs (AMD EPYC, Intel Xeon).", "a search of the faces with the learned potential PET-MAD, 4 runs (36 to 72 atoms): 168 to 471 s each on 16 vCPUs (AMD EPYC, Intel Xeon).", "a film's r²SCAN+rVV10 relaxation in VASP, with steps from PET-MAD (36 atoms): 1,035 s on 16 vCPUs (AMD EPYC).", "a film's r²SCAN+rVV10 relaxation in VASP, with steps from PET-MAD, 12 runs (71 to 72 atoms): 728 to 2,764 s each on 32 vCPUs (AMD EPYC, Intel Xeon).", "a search of the dopants' sites with the learned potential PET-MAD, 12 runs (71 atoms): 297 to 815 s each on 32 vCPUs (AMD EPYC, Intel Xeon).", "a search of the dopants' sites with the learned potential PET-MAD, 6 runs (71 atoms): 38 to 101 s each on 8 vCPUs (AMD EPYC, Intel Xeon).", "a film's single points in VASP, in r²SCAN+rVV10, r²SCAN, PBEsol and the LDA, with Bader's charges by critic2, 4 runs (71 to 72 atoms): 1,508 to 2,471 s each on 32 vCPUs (AMD EPYC).", "a film's one-shot HSE06 single point in VASP, after one in r²SCAN+rVV10, 3 runs (71 atoms): 2,394 to 4,792 s each on 16 vCPUs (Intel Xeon).", "a film's one-shot HSE06 single point in VASP, after one in r²SCAN+rVV10 (72 atoms): 1,336 s on 32 vCPUs (AMD EPYC).", "a crystal's single points in VASP, in r²SCAN+rVV10, r²SCAN, PBEsol and the LDA, with Bader's charges by critic2, 2 runs (6 to 12 atoms): 170 to 192 s each on 8 vCPUs (AMD EPYC).", "a crystal's one-shot HSE06 single point in VASP, after one in r²SCAN+rVV10, 2 runs (6 to 12 atoms): 230 to 351 s each on 8 vCPUs (AMD EPYC, Intel Xeon).", "a crystal's r²SCAN+rVV10 relaxation in VASP, with steps from PET-MAD (40 atoms): 1,171 s on 32 vCPUs (AMD EPYC).", "a crystal's single points in VASP, in r²SCAN+rVV10, r²SCAN, PBEsol and the LDA, with Bader's charges by critic2 (40 atoms): 1,337 s on 32 vCPUs (AMD EPYC).", "a crystal's one-shot HSE06 single point in VASP, after one in r²SCAN+rVV10 (40 atoms): 751 s on 16 vCPUs (AMD EPYC)."]}